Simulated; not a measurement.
{"formula": "BaCaPb2Cl8", "space_group": "Pmmm", "property": "spin–orbit splittings at the band edges", "method": {"name": "r²SCAN with spin–orbit coupling", "program": "dft", "known_error": "In our tests on 11 semiconductors with no atom heavier than tellurium, r²SCAN's split-off energies were typically 5% under the measured ones (in Carrier and Wei, arXiv:cond-mat/0403409), while its gaps are usually too narrow, and its spin splittings have had only one test against measurement (Sakano et al., arXiv:1205.3005)."}, "notes": ["The bands, and so the gap, were made self-consistent with spin–orbit coupling, with no atom moved.", "The crystal has an inversion, which with time reversal keeps every level twofold, so no band's spins are split.", "Coordinates of k are in the reciprocal axes of the conventional cell.", "The remaining notes are on the crystal's structure and ground state.", "Without spin–orbit coupling, the gap in r²SCAN+rVV10 of a halide of Tl or Pb is typically about 10% too narrow.", "With spin–orbit coupling a gap in r²SCAN+rVV10 is usually too narrow, so it needn't be nearer the real one than the gap without."], "values": {"r²SCAN_gap_without_the_coupling_eV": 3.72, "r²SCAN_gap_with_the_coupling_eV": 3.22, "valence_top_at": "zone-boundary point k = (0, 0.5, 0)", "conduction_bottom_at": "zone-boundary point k = (0, 0.5, 0)", "valence_spin_splitting_meV": 0, "valence_spin_splitting_coefficient_α_eV_Å": 0, "conduction_spin_splitting_meV": 0, "conduction_spin_splitting_coefficient_α_eV_Å": 0}, "structure": {"cell": {"a": 4.983, "b": 6.967, "c": 9.757}, "sites": [["Ba", "1a", 0, 0, 0], ["Ca", "1c", 0, 0, 0.5], ["Pb", "2t", 0.5, 0.5, 0.2606], ["Cl", "2o", 0.5, 0.2612, 0], ["Cl", "2p", 0.5, 0.2363, 0.5], ["Cl", "4u", 0, 0.2512, 0.267]], "relaxed_in": "r²SCAN+rVV10", "starting_structure": "a calculated one from the Alexandria database"}, "ground_state": {"method": "r²SCAN+rVV10", "program": "dft", "energy_above_hull_meV_per_atom": 41, "magnetic_order": "none"}, "notes_on_the_results": {"notes": ["Without the coupling, neither edge is a threefold level that lies clear of the other bands, so no split-off energy is given.", "The remaining notes are on the crystal's structure and ground state.", "The crystal's relaxation began in space group P2/m with 12 atoms in the primitive cell, and ended within 0.03 Å of the higher symmetry of space group Pmmm."]}, "run_times": {"this_property": ["r²SCAN single point, 2 runs (12 atoms): 16 s (36 k-points) and 34 s (120 k-points) on 4 vCPUs (Intel Xeon).", "r²SCAN single point with band energies (12 atoms, 36 k-points, bands at 74 k-points): 5 s on 16 vCPUs (AMD EPYC).", "r²SCAN single point with band energies (12 atoms, 36 k-points, bands at 5 k-points): 13 s on 4 vCPUs (Intel Xeon).", "r²SCAN+SOC single point with band energies (12 atoms, 36 k-points, with a search for the band edges over many further k-points): 8 s on 16 vCPUs (AMD EPYC).", "Together these used 7.7 vCPU-minutes."]}}